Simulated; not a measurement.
{"formula": "Sr2Al", "space_group": "C2/m", "property": "surface energy and work function", "of": {"face": "(2 0 -1)", "termination": "Sr, with Sr at 2.23 Å beneath it as cut"}, "method": {"name": "r²SCAN on a slab", "program": "dft", "known_error": "In our r²SCAN tests on four faces of Fe and Ni, work functions were 0.25 to 1.0 eV too low, and Fe's mean surface energy matched measurement; other magnets' are untested."}, "notes": ["The slab was started in the crystal's magnetic order, and no other was tried at the face.", "The surface stress is rough: in our test on one face of a metal, it went from 0.8 to 1.9 N/m with the mesh and the thickness.", "The cut isn't flat, but goes round some atoms.", "The cut breaks 15.9 Sr–Sr (4.17 to 4.39 Å) and 4.6 Sr–Al (3.72 Å) bonds per nm², for the two new faces together.", "The slab is bare and stoichiometric. A learned potential (PET-OMat) chose its cut and starting positions, from which r²SCAN relaxed it. A reconstruction may have been missed, and no other thickness was tried."], "caution": "The crystal's structure or ground state is in some doubt; see the notes after the results.", "values": {"surface_energy_J_per_m2": 0.44, "work_function_eV": 2.4, "tensile_surface_stress_averaged_over_directions_N_per_m": 0.2, "outer_atoms_move_out_from_slab_middle_A": {"Sr": -0.3}}, "structure": {"cell": {"a": 17.116, "b": 4.516, "c": 6.705, "beta": 101.85}, "sites": [["Sr", "4i", 0.0835, 0, 0.2918], ["Sr", "4i", 0.3417, 0, 0.1731], ["Al", "4i", 0.2653, 0, 0.6115]], "relaxed_in": "r²SCAN", "starting_structure": "a calculated one from the Alexandria database", "slab": {"atoms": 12, "thickness_A": 11.5, "surface_cell": {"a": 4.52, "b": 9.99, "gamma": 76.9}}}, "ground_state": {"method": "r²SCAN", "program": "dft", "energy_above_hull_meV_per_atom": 21, "magnetic_order": "ferromagnetic", "kind_of_order_is_decided_in_this_method": false}, "notes_on_the_results": {"notes": ["The remaining notes are on the crystal's structure and ground state.", "The magnetic order is undecided, since a rougher run with opposed spins, which are slight within the atomic spheres, ended near or below parallel spins and wasn't followed up. DFT often gives a metal weak moments that the real one lacks, so this one's may not be real."]}, "run_times": {"this_property": ["The learned potential PET-OMat, first guess at the structure, which DFT may not use (6 atoms): 8 s on 4 vCPUs (AMD EPYC).", "The learned potential PET-OMat, screening and relaxations of candidate slabs, 3 runs (at most 96 atoms): from 22 s (1 face) to 2.0 min (13 faces) on 16 vCPUs, summing to 2.8 min.", "r²SCAN relaxation in a fixed cell, 3 runs (12 atoms, spin-polarised, cell with vacuum): from 65 s (48 k-points, 4 steps) to 2.8 min (64 k-points, 5 steps) on 16 vCPUs (Intel Xeon), summing to 5.9 min.", "r²SCAN single point, 6 runs (spin-polarised): from 87 s (12 atoms, 108 k-points, cell with vacuum) to 2.6 min (6 atoms, 840 k-points) on 16 vCPUs (Intel Xeon), summing to 13 min.", "Together these used 5.7 vCPU-hours.", "These runs were for 3 cuts of its faces together."]}}